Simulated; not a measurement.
{"formula": "Ba3Te2O9", "space_group": "P6_3/mmc", "property": "band gap", "method": {"name": "HSE06, without phonons or spin–orbit coupling, but for the values that name the coupling", "program": "dft"}, "notes": ["The change that spin–orbit coupling makes to the gap is from HSE06 made self-consistent with it."], "structure": {"cell": {"a": 5.88, "c": 14.359}, "sites": [["Ba", "2c", "1/3", "2/3", 0.25], ["Ba", "4f", "1/3", "2/3", 0.5608], ["Te", "4e", 0, 0, 0.1495], ["O", "6h", 0.8572, 0.7144, 0.25], ["O", "12k", 0.1634, 0.3268, 0.0911]], "relaxed_in": "r²SCAN", "starting_structure": "a measured one from the Crystallography Open Database"}, "values": {"band_gap_eV": 4.49, "gap_type": "direct", "valence_top_at": "Γ", "conduction_bottom_at": "Γ", "least_direct_gap_eV": 4.49, "band_gap_with_spin_orbit_eV": 4.5, "least_direct_gap_with_spin_orbit_eV": 4.5}, "ground_state": {"method": "r²SCAN", "program": "dft", "energy_above_hull_meV_per_atom": 0, "band_gap_eV": 3.4, "band_gap_with_spin_orbit_eV": 3.41, "magnetic_order": "none"}, "notes_on_the_results": {"on_the_method": {"known_error": "In our tests on crystals other than halides to which it gave 4 to 6 eV, HSE06 missed 14 measured band gaps by 0.4 eV on average, nearly always too narrow, and 28 edges of absorption by as much, either way."}}, "run_times": {"this_property": ["HSE06 single point with band energies (28 atoms, 32 k-points, bands at 1 k-point): 33 s on 16 vCPUs (AMD EPYC).", "HSE06 single point (28 atoms, 18 k-points): 38 s on 16 vCPUs (Intel Xeon).", "HSE06+SOC single point (28 atoms, 18 k-points): 2.0 min on 32 vCPUs (Intel Xeon).", "Together these used 84 vCPU-minutes."]}}